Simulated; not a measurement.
{"formula": "Rb2ZrF6", "space_group": "P-3m1", "property": "the phonon spectrum, its stability, and the vibrational entropy and zero-point energy", "method": {"name": "harmonic phonons, starting from the crystal as relaxed in r²SCAN", "program": "dft", "settings": {"functional": "r2SCAN"}, "run_in": "r²SCAN", "as_run": ["Harmonic phonons with r²SCAN, by frozen waves at 6 distinct wavevectors, interpolated by phonopy from a superlattice that is at least 12 Å across. The LO–TO splitting is from Born charges and ε∞ found by perturbation theory with r²SCAN."], "by_quantity": ["standard entropy: r²SCAN, harmonic, at 298 K", "heat capacity: r²SCAN, harmonic, at constant volume, at 298 K", "highest phonon at Γ without LO–TO splitting: r²SCAN, harmonic"], "in_general": "Force constants come from frozen waves, after relaxing the crystal again if the functional is another, and the LO–TO splitting from Born charges. Anharmonicity is left out, so a structure that heat keeps stable can have imaginary modes. Soft modes depend strongly on the cell, and therefore on the functional. Nine in ten simple crystals' entropies lie within 6% of measured ones (76 tests; CRC Handbook; Robie and Hemingway, 1995). The DFT code gives the forces and Born charges. Our own scripts find the force constants and frequencies at the calculated wavevectors. phonopy interpolates between them, and the scripts sum over its modes."}, "notes": ["Harmonic phonons with r²SCAN, by frozen waves at 6 distinct wavevectors, interpolated by phonopy from a superlattice that is at least 12 Å across. The LO–TO splitting is from Born charges and ε∞ found by perturbation theory with r²SCAN.", "Dispersion: every mode's frequency in cm⁻¹ along three lines from Γ, in the reciprocal axes of the conventional cell, up to the wave that doubles the primitive cell. A point with * is interpolated. At ζ = 0 the modes have the field of a long wave along that line."], "values": {"has_no_imaginary_phonon_by_r²SCAN": true, "lowest_optical_phonon_at_Γ_(negative_if_imaginary)_by_r²SCAN_in_cm⁻¹": 42, "highest_phonon_at_Γ_without_the_LO_shift_by_r²SCAN_in_cm⁻¹": 577, "lowest_phonon_among_the_waves_that_double_the_cell_(negative_if_imaginary)_by_r²SCAN_in_cm⁻¹": 45, "most_imaginary_phonon_(negative_or_0_if_there_is_none)_by_r²SCAN_in_cm⁻¹": 0, "top_of_the_phonon_spectrum_by_r²SCAN_in_cm⁻¹": 582, "mean_phonon_frequency_by_r²SCAN_in_cm⁻¹": 211, "ratio_of_the_lowest_phonon_gap's_upper_edge_to_its_lower_(1_if_there_is_no_gap)_by_r²SCAN": 1.83, "zero-point_energy_by_r²SCAN_in_meV_per_atom": 39.3, "vibrational_entropy_at_298_K_by_r²SCAN_in_J/(K·mol_of_atoms)": 34.1, "harmonic_heat_capacity_at_298_K_by_r²SCAN_in_J/(K·mol_of_atoms)": 22.1}, "structure": {"cell": {"a": 6.127, "c": 4.768}, "sites": [["Rb", "2d", "1/3", "2/3", 0.302], ["Zr", "1a", 0, 0, 0], ["F", "6i", 0.1592, 0.8408, 0.7694]], "relaxed_in": "r²SCAN", "starting_structure": "a measured one from the Crystallography Open Database"}, "notes_on_the_results": {"notes": ["Stability: no mode is imaginary at the wavevectors that were calculated, and the interpolation finds none between them, though it can miss a weak instability to a uniform strain.", "At Γ the optical modes are at 42, 73, 76 (×2), 85 (×2), 85, 89 (×2), 143 (×2), 150, 162, 215 (×2), 229 (×2), 248, 463 (×2), 489, 499 (×2) and 577 cm⁻¹. That is without the field of a longitudinal wave, with which the highest is 582 cm⁻¹. No mode elsewhere is higher.", "On the zone's boundary, where a wave doubles the cell, the lowest mode at each point is 45 cm⁻¹ at M, 55 cm⁻¹ at L and 60 cm⁻¹ at A. The softest has 34% of its kinetic energy on F, 34% on Rb and 32% on Zr, and moves the atoms mostly perpendicular to c.", "Branches, with each element's share of their kinetic energy: 21 from 0 to 253 cm⁻¹ (61% F, 29% Rb, 10% Zr); 6 from 462 to 582 cm⁻¹ (85% F, 15% Zr). The gap between them is 209 cm⁻¹ wide, and the frequency of its upper edge is 1.83 times that of its lower edge.", "The mean frequency is 211 cm⁻¹. By element it is 76 for Rb, 235 for Zr and 252 for F. At 298 K the root-mean-square displacement along one axis, averaged over all directions, is 0.143 Å for Rb, 0.111 Å for Zr and 0.172 Å for F.", "The zero-point energy is 39.3 meV per atom, and the vibrational free energy, with it, is −18 meV per atom at 298 K, −153 at 600 K and −390 at 1000 K. At 298 K the entropy is 34.1 and the heat capacity at constant volume 22.1 J/(K·mol of atoms), which is 89% of 3R. These leave out anharmonicity and thermal expansion.", "Along (ζ, 0, 0), ζ = 0: 0 (×3), 42, 73, 76 (×2), 85 (×2), 85, 89, 131, 143 (×2), 150, 162, 215, 229 (×2), 241, 248, 463 (×2), 489, 499, 577, 582; ζ = 1/4*: 28, 30, 54, 55, 71, 73, 76, 78, 82, 91, 93, 122, 139, 145, 157, 158, 216, 225, 234, 241, 246, 462, 465, 486, 501, 576, 580; ζ = 1/2: 45, 49, 60, 63, 66, 67, 76, 87, 92, 93, 99, 102, 135, 146, 154, 165, 217, 220, 240, 240, 244, 462, 467, 484, 502, 576, 576.", "Along (ζ, ζ, 0), ζ = 0: as above; ζ = 1/3*: 54, 58, 59 (×2), 70 (×2), 72, 90 (×2), 92 (×2), 101, 143 (×2), 151, 169, 216 (×2), 241 (×2), 243, 465, 467 (×2), 546 (×2), 576; ζ = 1/2: 45, 49, 60, 63, 66, 67, 76, 87, 92, 93, 99, 102, 135, 146, 154, 165, 217, 220, 240, 240, 244, 462, 467, 484, 502, 576, 576.", "Along (0, 0, ζ), ζ = 0: 0 (×3), 42, 73, 76 (×2), 85 (×2), 89 (×2), 108, 143 (×2), 150, 211, 215 (×2), 229 (×2), 248, 463 (×2), 499 (×2), 567, 577; ζ = 1/4: 34 (×2), 51, 59, 66 (×2), 75, 81 (×2), 89 (×2), 107, 126 (×2), 144, 215, 218 (×2), 235 (×2), 243, 465 (×2), 494 (×2), 560, 578; ζ = 1/2: 60 (×2), 68 (×2), 72, 73 (×2), 75, 85 (×2), 88, 96, 99 (×2), 138, 220 (×2), 228, 230, 240 (×2), 468 (×2), 488 (×2), 555, 577."]}, "run_times": {"this_calculation": ["r²SCAN single point, 9 runs (9 atoms, 128 k-points): 4 to 17 s each on 4 vCPUs (AMD EPYC), summing to 2.3 min.", "r²SCAN single point, 34 runs: from 7 s (18 atoms, 64 k-points) to 45 s (36 atoms, 32 k-points) on 16 vCPUs, summing to 11 min.", "r²SCAN DFPT permittivity and Born charges with their ground state (9 atoms, 80 k-points): 41 s on 4 vCPUs (AMD EPYC).", "phonopy, phonon spectrum and thermal properties from given force constants (9 atoms): 4 s on 4 vCPUs (AMD EPYC).", "phonopy, phonon dispersion from given force constants (9 atoms): 2 s on 4 vCPUs (AMD EPYC).", "Together these used 3.1 vCPU-hours."]}}